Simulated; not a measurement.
{"formula": "Zr6FeGa2", "space_group": "P-62m", "property": "electric field gradients and quadrupole couplings", "method": {"name": "r²SCAN", "program": "dft", "known_error": "In our tests on 74 crystals, none a known magnet or with a U, 83 quadrupole couplings lay typically 10% from the measured ones, but small ones can be far off, and in four salts with nearly degenerate d orbitals Fe's Mössbauer splittings were mostly 1.6 to 3 times too large."}, "notes": ["The gradients are for atoms at rest. Vzz is the tensor's principal value of largest size. A coupling is the size of eQVzz/h, for the isotope's tabulated quadrupole moment Q (Stone, IAEA, INDC(NDS)-0833, 2021). A site's number counts its element's sites in the structure's order.", "The remaining notes are on the crystal's structure and ground state.", "r²SCAN puts the magnetic metals Cr, Fe and Co too low in energy beside many of their compounds, so one that has been made can seem unstable, most of all where that element is among its competing phases.", "r²SCAN can give a metal moments that are too large, or that the real one lacks, and can choose the wrong order."], "caution": "Some of these results are doubtful; see the notes after them.", "structure": {"cell": {"a": 7.834, "c": 3.368}, "sites": [["Zr", "3f", 0.4024, 0, 0], ["Zr", "3g", 0.75, 0, 0.5], ["Fe", "1a", 0, 0, 0], ["Ga", "2d", "1/3", "2/3", 0.5]], "relaxed_in": "r²SCAN", "starting_structure": "a calculated one from the Materials Project"}, "values": {"sites": {"Zr1": {"Vzz_1e21_V_per_m2": -8.28, "asymmetry": 0.0, "isotope": "91Zr", "quadrupole_coupling_size_MHz": 35.2, "highest_NQR_line_MHz": 10.6}, "Zr2": {"Vzz_1e21_V_per_m2": 3.12, "asymmetry": 0.14, "isotope": "91Zr", "quadrupole_coupling_size_MHz": 13.3, "highest_NQR_line_MHz": 3.97}, "Fe": {"Vzz_1e21_V_per_m2": 7.46, "asymmetry": 0.04}, "Ga": {"Vzz_1e21_V_per_m2": 9.44, "asymmetry": 0.01, "Vzz_axis": "along c", "isotope": "69Ga", "quadrupole_coupling_size_MHz": 39.0, "highest_NQR_line_MHz": 19.5}}}, "ground_state": {"method": "r²SCAN", "program": "dft", "energy_above_hull_meV_per_atom": 40, "magnetic_order": "antiferromagnetic"}, "notes_on_the_results": {"notes": ["By Löwdin's projections, Ga's p orbital along the axis of Vzz holds 0.73 electrons, and the two across it 0.96 each on average. These counts move charge from anions to cations, so they compare only between sites with like neighbours, and to about 0.03 electron. They can explain a change of tens of percent in a gradient, but no smaller one.", "At Zr1, Zr2 and Fe, a coarser mesh of k-points may change the gradient by up to a quarter, or by 0.04 × 10²¹ V/m² where it is small.", "The gradients are those of the magnetic state, whose order, uneven filling of the orbitals or slight distortion can give a site a gradient or an asymmetry that the structure's symmetry forbids. Where it makes a site's atoms differ, the largest is given. Vzz runs from +2.83 to +3.12 at Zr2. An NQR line leaves out the hyperfine field of that order, which would split it."]}, "run_times": {"this_property": ["r²SCAN single point with electric field gradients, 2 runs (18 atoms, spin-polarised): 2.3 min (264 k-points) and 5.7 min (504 k-points) on 16 vCPUs (AMD EPYC).", "r²SCAN single point (18 atoms, 360 k-points, spin-polarised): 3.1 min on 16 vCPUs (AMD EPYC).", "Together these used 3.0 vCPU-hours."]}}